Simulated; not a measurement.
{"material": "amorphous ZrO₂", "defect": "Se in place of O", "method": "These results are calculated by density functional theory, in the hybrid HSE06 unless a key names another functional. The film is modelled by 6 periodic cells, with no surface, which were chosen from 12 for a low energy and a wide gap. First the learned potential PET-MAD-S 1.6 quenched them from the melt at about 70 K/ps, with springs to keep hot anions from pairing. r²SCAN then aged each by keeping whichever of over 100 local disturbances lowered it, and r²SCAN+rVV10 relaxed it to zero stress. Plain r²SCAN then relaxed its atoms once more. Each site is a random O atom of a cell. The film only relaxes about the defect, and isn't melted or annealed with it, so an impurity that was there during growth may be bonded otherwise. Our plane-wave PAW DFT code relaxed each charge at fixed volume and spin, first in r²SCAN (500 eV) from distorted starts and from the neighbouring charges' structures, and then in HSE06 (450 eV) from the best of those, at Γ. Spin–orbit coupling and zero-point motion are left out. Charged cells have Kumagai and Oba's correction, and vertical levels that of Gake et al., both in our own code, with the film's dielectric constants from perturbation theory in r²SCAN, at Γ in one to three of its cells.", "known_error": "In our tests, mostly on vacancies, H and main-group guests in oxides and nitrides, a site's thermodynamic level in HSE06 moved by 0.05 eV in VASP at the same structures (root mean square), by 0.2 in a cell four times as large, and by 0.2 with 60% more starts, which moved a mean of six sites by 0.1. Most hardly moved, and a few by 1 eV or more. Those starts moved HSE06's vertical levels by 0.4 eV, and formation energies in both HSE06 and r²SCAN by 0.2, apart from two sites in Si₃N₄. Where we compared them, HSE06's gaps of such cells lay from about 1.5 eV under measured ones (SiO₂ and AlN) to about 1 over (Nb₂O₅), so whether a level near an edge is in a real film's gap isn't settled.", "check_against_measurements": "In HSE06, eleven vertical levels in amorphous oxides were 0.9 eV from measured absorption, photoemission and detrapping energies (root mean square), which misses our bar of 0.6, though an absorption also has the attraction that these leave out. The error in a change was 1.2 eV, against 2.1 for predicting none. HSE06's thermodynamic levels in two silicate glasses failed against redox potentials in melts: under 80% of pairs were in order, and changes were worse than predicting none. A melt compensates each charge and these cells don't, and the errors follow the defect's charge, by about 1 eV for each unit.", "definitions": "A level is the Fermi level at which two relaxed charges are equal in energy, whatever barrier lies between them. A vertical level keeps the atoms of its first charge, and has no attraction between electron and hole. Each method's edges are its own highest filled and lowest empty levels of the same cell with nothing added. They can be tail states, and they and the film's own traps can lie on the miscoordinated atoms that a fast quench leaves. U is the level at which a charge gains an electron less that at which it loses one. It is given only at sites where every carrier is on or beside the defect, so its mean needn't be the difference of the mean levels. A carrier counts as spread if under about half of it lies in a sphere of 15 atoms' volume. So small a cell can't hold a shallow, hydrogen-like state. A state with no unpaired electron is spin-restricted. Each method has its own state of each charge, which is the lowest that it found, except that one with a spread carrier has to be 0.7 eV lower to count, and one with a carrier trapped elsewhere 0.5 eV. Charges that weren't tried can be lower, as the film itself can trap further carriers. A bond is any contact within 0.45 Å of the covalent radii's sum that no third atom bridges at over 80°. Formation energies have the Fermi level at the method's own valence edge, and exchange atoms with trigonal Se and O₂ molecules. They leave out what the glass itself gained, where undoing the defect shows a gain.", "charges_tried": ["+2", "+1", "0", "−1"], "sites": 6, "levels": [{"charges": "+2/+1", "above_valence_edge_in_hse06_ev": {"mean": 2.82, "standard_deviation": 0.3, "sites": 6}, "below_conduction_edge_in_hse06_ev": {"mean": 2.39, "standard_deviation": 0.24, "sites": 6}, "above_valence_edge_by_site_in_hse06_ev": [2.8, 2.85, 2.83, 2.33, 2.83, 3.28], "above_valence_edge_in_r2scan_ev": {"mean": 1.89, "standard_deviation": 0.33, "sites": 6}}, {"charges": "+1/0", "above_valence_edge_in_hse06_ev": {"mean": 1.97, "standard_deviation": 0.34, "sites": 6}, "below_conduction_edge_in_hse06_ev": {"mean": 3.24, "standard_deviation": 0.26, "sites": 6}, "above_valence_edge_by_site_in_hse06_ev": [2.03, 2.29, 2.31, 1.38, 1.89, 1.92], "above_valence_edge_in_r2scan_ev": {"mean": 1.23, "standard_deviation": 0.33, "sites": 6}}, {"charges": "0/−1", "above_valence_edge_in_hse06_ev": {"mean": 4.47, "standard_deviation": 0.26, "sites": 6}, "below_conduction_edge_in_hse06_ev": {"mean": 0.74, "standard_deviation": 0.26, "sites": 6}, "above_valence_edge_by_site_in_hse06_ev": [4.55, 4.35, 4.51, 4.32, 4.92, 4.17], "above_valence_edge_where_all_carriers_are_on_or_beside_the_defect_in_hse06_ev": {"mean": 4.55, "standard_deviation": 0.37, "sites": 3}, "above_valence_edge_in_r2scan_ev": {"mean": 3.71, "standard_deviation": 0.24, "sites": 6}, "notes_on_hse06": ["At 3 of the 6 sites the spin changes on the atoms beside the Se, and hardly on the Se itself.", "At 3 of the 6 sites a carrier lies mainly on the film's atoms beyond the defect's first neighbours at charge −1, in a trap that the film has anyway or that the defect made."]}, {"charges": "+2/0", "above_valence_edge_in_hse06_ev": {"mean": 2.4, "standard_deviation": 0.28, "sites": 6}, "below_conduction_edge_in_hse06_ev": {"mean": 2.81, "standard_deviation": 0.2, "sites": 6}, "above_valence_edge_by_site_in_hse06_ev": [2.42, 2.57, 2.57, 1.85, 2.36, 2.6], "above_valence_edge_in_r2scan_ev": {"mean": 1.56, "standard_deviation": 0.29, "sites": 6}}], "vertical_levels": [{"from_charge": "+2", "to_charge": "+1", "above_valence_edge_in_hse06_ev": {"mean": 4.77, "standard_deviation": 0.22, "sites": 5}, "below_conduction_edge_in_hse06_ev": {"mean": 0.43, "standard_deviation": 0.1, "sites": 5}, "above_valence_edge_by_site_in_hse06_ev": [null, 5.04, 4.76, 4.44, 4.86, 4.72], "notes_on_hse06": ["At 1 of the 6 sites there is no value, as a carrier lay away from the defect, the orbital nearest the gap wasn't the defect's, the changed state wasn't found on it, or a calculation failed. The mean leaves such sites out."]}, {"from_charge": "+1", "to_charge": "+2", "above_valence_edge_in_hse06_ev": {"mean": 0.66, "standard_deviation": 0.18, "sites": 6}, "below_conduction_edge_in_hse06_ev": {"mean": 4.55, "standard_deviation": 0.08, "sites": 6}, "above_valence_edge_by_site_in_hse06_ev": [0.68, 0.8, 0.69, 0.29, 0.73, 0.74]}, {"from_charge": "+1", "to_charge": "0", "above_valence_edge_in_hse06_ev": {"mean": 3.3, "standard_deviation": 0.34, "sites": 6}, "below_conduction_edge_in_hse06_ev": {"mean": 1.91, "standard_deviation": 0.26, "sites": 6}, "above_valence_edge_by_site_in_hse06_ev": [3.41, 3.68, 3.57, 2.73, 3.15, 3.22]}, {"from_charge": "0", "to_charge": "+1", "above_valence_edge_in_hse06_ev": {"mean": 0.8, "standard_deviation": 0.34, "sites": 6}, "below_conduction_edge_in_hse06_ev": {"mean": 4.41, "standard_deviation": 0.27, "sites": 6}, "above_valence_edge_by_site_in_hse06_ev": [0.88, 1.07, 1.18, 0.23, 0.8, 0.63]}, {"from_charge": "−1", "to_charge": "0", "above_valence_edge_in_hse06_ev": {"mean": 3.61, "standard_deviation": 0.58, "sites": 3}, "below_conduction_edge_in_hse06_ev": {"mean": 1.65, "standard_deviation": 0.58, "sites": 3}, "above_valence_edge_by_site_in_hse06_ev": [3.52, null, null, null, 4.23, 3.07], "notes_on_hse06": ["At 3 of the 6 sites there is no value, as a carrier lay away from the defect, the orbital nearest the gap wasn't the defect's, the changed state wasn't found on it, or a calculation failed. The mean leaves such sites out."]}], "u_by_charge_in_hse06_ev": {"+1": {"mean": -0.85, "standard_deviation": 0.31, "sites": 6}, "0": {"mean": 2.6, "standard_deviation": 0.39, "sites": 3}}, "states_in_hse06": [{"charge": "+2", "sites_by_where_its_carriers_lie": {"on or beside the defect": 6}, "sites_where_it_is_the_lowest_of_the_charges_tried_somewhere_in_the_gap": 6, "sites_by_unpaired_electrons": {"0": 6}, "sites_with_a_new_bond_between_anions": {"O–Se": 6}, "bonds_of_the_added_Se": {"Zr": {"mean_number": 2.3, "mean_length_angstrom": 2.81}, "O": {"mean_number": 1.3, "mean_length_angstrom": 1.99}}, "formation_energy_in_r2scan_ev": {"mean": 1.71, "standard_deviation": 1.26, "sites": 6}}, {"charge": "+1", "sites_by_where_its_carriers_lie": {"on or beside the defect": 6}, "sites_where_it_is_the_lowest_of_the_charges_tried_somewhere_in_the_gap": 0, "sites_by_unpaired_electrons": {"1": 6}, "sites_by_element_with_most_spin": {"Se": 6}, "spin_on_the_added_Se_where_the_state_has_unpaired_electrons": {"mean": 0.5, "standard_deviation": 0.09, "sites": 6}, "bonds_of_the_added_Se": {"Zr": {"mean_number": 3.7, "mean_length_angstrom": 2.75}}, "formation_energy_in_r2scan_ev": {"mean": 3.6, "standard_deviation": 1.2, "sites": 6}}, {"charge": "0", "sites_where_it_is_the_lowest_of_the_charges_tried_somewhere_in_the_gap": 6, "sites_by_unpaired_electrons": {"0": 6}, "bonds_of_the_added_Se": {"Zr": {"mean_number": 4.2, "mean_length_angstrom": 2.74}}, "formation_energy_in_r2scan_ev": {"mean": 4.82, "standard_deviation": 0.99, "sites": 6}}, {"charge": "−1", "sites_by_where_its_carriers_lie": {"on or beside the defect": 3, "some trapped elsewhere in the film": 3}, "sites_where_it_is_the_lowest_of_the_charges_tried_somewhere_in_the_gap": 6, "sites_by_unpaired_electrons": {"1": 6}, "sites_by_element_with_most_spin": {"Zr": 6}, "the_guests_spin_and_bonds_are_of": "the 3 of these sites with no carrier elsewhere", "spin_on_the_added_Se_where_the_state_has_unpaired_electrons": {"mean": 0.04, "standard_deviation": 0.02, "sites": 3}, "bonds_of_the_added_Se": {"Zr": {"mean_number": 4.7, "mean_length_angstrom": 2.73}}, "formation_energy_in_r2scan_ev": {"mean": 8.54, "standard_deviation": 1.02, "sites": 6}}], "film": {"cells": 6, "atoms_in_a_cell": {"O": 72, "Zr": 36}, "atoms_of_all_its_cells_by_number_of_bonds_in_r2scan": {"O": {"2": 12, "3": 262, "4": 156, "5": 2}, "Zr": {"5": 6, "6": 79, "7": 109, "8": 21, "9": 1}}, "density_in_r2scan_rvv10_g_per_cm3": 5.51, "static_dielectric_constant_in_r2scan": 21.55, "electronic_dielectric_constant_in_r2scan": 4.72, "gap_in_hse06_ev": 5.21, "gap_in_r2scan_ev": 4.05, "cells_found_to_trap_one_hole_stably_with_nothing_added_in_hse06": "6 of 6", "level_of_that_hole_above_valence_edge_in_hse06_ev": {"mean": 0.97, "standard_deviation": 0.06, "sites": 6}, "cells_found_to_trap_one_electron_stably_with_nothing_added_in_hse06": "6 of 6", "level_of_that_electron_above_valence_edge_in_hse06_ev": {"mean": 4.61, "standard_deviation": 0.12, "sites": 6}}, "run_times": ["a batch of r²SCAN relaxations in our DFT code, 104 runs (108 atoms): 10 to 624 s each on 16 vCPUs (AMD EPYC).", "a batch of HSE06 relaxations in our DFT code, 42 runs (2 to 108 atoms): 22 to 943 s each on 16 vCPUs (AMD EPYC, Intel Xeon).", "a batch of HSE06 single points in our DFT code, 6 runs (108 atoms): 250 to 337 s each on 16 vCPUs (AMD EPYC)."]}